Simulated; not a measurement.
{"formula": "SbOF", "space_group": "Pnma", "property": "dielectric response", "method": {"name": "r²SCAN perturbation theory for the field, and r²SCAN+rVV10 finite displacements for the vibrations, at 0 K", "program": "dft", "known_error": "In our tests against measurements, in r²SCAN, electronic permittivities of main-group and closed-shell compounds were typically 4% too high (65 crystals), and static ones under 20 were 4% off (85, mostly measured at room temperature)."}, "notes": ["The indices and the reflectance, at normal incidence, hold well below the gap and above the vibrations, and the polarisability is by Clausius and Mossotti's relation. A single permittivity is a mean over directions, and the single index and the reflectance follow from the mean electronic permittivity. The principal indices are listed lowest first, and the birefringence is their spread.", "Tensors have x along a and y in the plane of a and b, and a Born tensor is that of the atom at its site's listed position, with a row for each direction of the field.", "The listed frequencies are harmonic, at Γ and transverse, with each degenerate set given once. Stability away from Γ wasn't calculated.", "The values leave out spin–orbit coupling.", "The remaining notes are on the crystal's structure and ground state.", "The gap in r²SCAN+rVV10 is typically 20 to 30% too narrow, by our tests."], "structure": {"cell": {"a": 8.861, "b": 4.074, "c": 5.36}, "sites": [["Sb", "4c", 0.0718, 0.25, 0.2188], ["O", "4c", 0.4426, 0.25, 0.5891], ["F", "4c", 0.2666, 0.25, 0.0428]], "relaxed_in": "r²SCAN+rVV10", "starting_structure": "a measured one from the Crystallography Open Database"}, "values": {"static_permittivity": 19.2, "electronic_permittivity": 3.86, "ionic_permittivity": 15.4, "refractive_index": 1.96, "principal_refractive_indices": [1.84, 1.875, 2.161], "birefringence": 0.321, "reflectance_below_the_gap": 0.106, "electronic_polarisability_Å3_per_formula_unit": 5.63, "static_permittivity_tensor": [[7.46, 0, 0], [0, 42.9, 0], [0, 0, 7.38]], "electronic_permittivity_tensor": [[3.38, 0, 0], [0, 4.67, 0], [0, 0, 3.52]], "born_charges_e": [{"site": "Sb", "mean": 3.75, "tensor": [[3.23, 0, 0.04], [0, 5.02, 0], [0.11, 0, 2.98]]}, {"site": "O", "mean": -2.34, "tensor": [[-1.02, 0, 0.68], [0, -4.09, 0], [0.44, 0, -1.91]]}, {"site": "F", "mean": -1.4, "tensor": [[-2.22, 0, 0.84], [0, -0.93, 0], [0.44, 0, -1.07]]}], "infrared_active_frequencies_cm-1": [52, 65, 112, 119, 147, 288, 315, 318, 458, 511, 589, 596], "permittivity_that_each_adds": [0.31, 0.39, 0.41, 0.3, 10.0, 2.69, 0.16, 0.01, 0.73, 0.09, 0.01, 0.24], "other_optical_frequencies_cm-1": [44, 70, 97, 102, 103, 138, 144, 169, 184, 193, 218, 218, 246, 264, 276, 486, 573, 602, 604, 619, 619], "highest_polar_longitudinal_frequency_cm-1": 664}, "ground_state": {"method": "r²SCAN+rVV10", "program": "dft", "energy_above_hull_meV_per_atom": 0, "magnetic_order": "none"}, "notes_on_the_results": {"notes": ["Of the 15.4 that the ions add to the mean permittivity, 10.0 comes from the vibration at 147 cm⁻¹ (kinetic energy 62% F, 21% Sb and 17% O) and 2.69 from that at 288 cm⁻¹ (73% O and 26% F). The lowest vibration that adds 0.1 or more is at 52 cm⁻¹ (85% Sb and 13% O), and adds 0.31. The polar vibrations' mean frequency, weighted by what each adds and taken over inverse squares, is 142 cm⁻¹.", "The lowest optical vibration's kinetic energy is 89% Sb, and the highest one's 99% O.", "The structure's symmetry forbids piezoelectricity."]}, "run_times": {"this_property": ["r²SCAN+rVV10 finite-difference Γ-point phonons with their ground state (12 atoms, 48 k-points): 27 s on 16 vCPUs (AMD EPYC).", "r²SCAN DFPT permittivity and Born charges with their ground state (12 atoms, 48 k-points, further k-points of its own for the field's response): 11 s on 16 vCPUs (AMD EPYC).", "Together these used 10 vCPU-minutes."]}}